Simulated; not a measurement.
{"material": "amorphous HfO₂", "defect": "Na in place of Hf", "method": "These results are calculated by density functional theory, in the hybrid HSE06 unless a key names another functional. The film is modelled by 6 periodic cells, with no surface, which were chosen from 12 for a low energy and a wide gap. First the learned potential PET-MAD-S 1.6 quenched them from the melt at about 70 K/ps, with springs to keep hot anions from pairing. r²SCAN then aged each by keeping whichever of over 100 local disturbances lowered it, and r²SCAN+rVV10 relaxed it to zero stress. Plain r²SCAN then relaxed its atoms once more. Each site is a random Hf atom of a cell. The film only relaxes about the defect, and isn't melted or annealed with it, so an impurity that was there during growth may be bonded otherwise. Our plane-wave PAW DFT code relaxed each charge at fixed volume and spin, first in r²SCAN (500 eV) from distorted starts and from the neighbouring charges' structures, and then in HSE06 (450 eV) from the best of those, at Γ. Spin–orbit coupling and zero-point motion are left out. Charged cells have Kumagai and Oba's correction, and vertical levels that of Gake et al., both in our own code, with the film's dielectric constants from perturbation theory in r²SCAN, at Γ in one to three of its cells.", "known_error": "In our tests, mostly on vacancies, H and main-group guests in oxides and nitrides, a site's thermodynamic level in HSE06 moved by 0.05 eV in VASP at the same structures (root mean square), by 0.2 in a cell four times as large, and by 0.2 with 60% more starts, which moved a mean of six sites by 0.1. Most hardly moved, and a few by 1 eV or more. Those starts moved HSE06's vertical levels by 0.4 eV, and formation energies in both HSE06 and r²SCAN by 0.2, apart from two sites in Si₃N₄. Where we compared them, HSE06's gaps of such cells lay from about 1.5 eV under measured ones (SiO₂ and AlN) to about 1 over (Nb₂O₅), so whether a level near an edge is in a real film's gap isn't settled.", "check_against_measurements": "In HSE06, eleven vertical levels in amorphous oxides were 0.9 eV from measured absorption, photoemission and detrapping energies (root mean square), which misses our bar of 0.6, though an absorption also has the attraction that these leave out. The error in a change was 1.2 eV, against 2.1 for predicting none. HSE06's thermodynamic levels in two silicate glasses failed against redox potentials in melts: under 80% of pairs were in order, and changes were worse than predicting none. A melt compensates each charge and these cells don't, and the errors follow the defect's charge, by about 1 eV for each unit.", "definitions": "A level is the Fermi level at which two relaxed charges are equal in energy, whatever barrier lies between them. A vertical level keeps the atoms of its first charge, and has no attraction between electron and hole. Each method's edges are its own highest filled and lowest empty levels of the same cell with nothing added. They can be tail states, and they and the film's own traps can lie on the miscoordinated atoms that a fast quench leaves. U is the level at which a charge gains an electron less that at which it loses one. It is given only at sites where every carrier is on or beside the defect, and the spin on the Na changes in both steps with no bond between anions made or broken, so its mean needn't be the difference of the mean levels. A carrier counts as spread if under about half of it lies in a sphere of 15 atoms' volume. So small a cell can't hold a shallow, hydrogen-like state. A state with no unpaired electron is spin-restricted. Each method has its own state of each charge, which is the lowest that it found, except that one with a spread carrier has to be 0.7 eV lower to count, and one with a carrier trapped elsewhere 0.5 eV. Charges that weren't tried can be lower, as the film itself can trap further carriers. A bond is any contact within 0.45 Å of the covalent radii's sum that no third atom bridges at over 80°. Formation energies have the Fermi level at the method's own valence edge, and exchange atoms with bcc Na and hcp Hf. They leave out what the glass itself gained, where undoing the defect shows a gain. If the Na held all the change, its formal valence would be the charge plus 4. An atom's spin or share is that in its Voronoi cell.", "charges_tried": ["−1", "−2", "−3"], "site": "6 of 6", "place_angstrom": [6.94, 7.34, 1.05], "bonds_of_the_Hf_that_was_there_in_r2scan": "O at 1.99, O at 2.07, O at 2.09, O at 2.15, O at 2.16, O at 2.28, O at 2.41 Å", "the_host_cells_atoms_by_number_of_bonds_in_r2scan": {"Hf": {"5": 1, "6": 12, "7": 19, "8": 4}, "O": {"2": 3, "3": 42, "4": 25, "5": 2}}, "structure_before_relaxing_made_from_the_r2scan_host": {"lattice_angstrom": [[11.318, 0.218, -0.187], [0.216, 10.967, -0.018], [-0.187, -0.018, 10.689]], "positions_angstrom": {"Hf1": [10.1, 7.27, 6.88], "Hf2": [10.08, 7.34, -0.16], "Hf3": [4.22, 4.71, 1.27], "Hf4": [3.18, 8.56, 7.41], "Hf5": [4.3, 5.72, 5.97], "Hf6": [0.74, 1.91, 9.26], "Hf7": [3.31, 7.65, 10.53], "Hf8": [9.92, 6.94, 3.65], "Hf9": [4.31, 1.42, 3.61], "Hf10": [8.03, 4.73, 6.18], "Hf11": [7.99, 10.23, 10.1], "Hf12": [1.18, 5.61, 9.34], "Hf13": [7.8, 1.91, 4.42], "Hf14": [5.63, 3.45, 8.88], "Hf15": [8.94, 9.8, 5.06], "Hf16": [10.22, 3.78, 3.94], "Hf17": [-0.33, 9.79, 8.67], "Hf18": [8.78, 4.35, 9.51], "Hf19": [6.71, 10.39, 2.45], "Hf20": [6.57, 7.14, 8.35], "Hf21": [2.04, 3.28, 3.38], "Hf22": [1.45, 6.5, 2.17], "Hf23": [1.15, 5.49, 5.66], "Hf24": [7.9, 4.55, 2.11], "Hf25": [3.75, 8.6, 3.21], "Hf26": [6.62, 7.55, 4.53], "Hf27": [10.22, 2.08, 1.03], "Hf28": [1.9, 0.21, 1.03], "Hf29": [3.78, 1.9, 6.77], "Hf30": [4.54, -0.04, 9.56], "Hf31": [0.54, 1.5, 5.99], "Hf32": [6.18, 10.42, 6.59], "Hf33": [1.08, 9.06, 5.13], "Hf34": [10.05, 9.96, 1.89], "Hf35": [8.76, 1.84, 7.6], "O36": [9.69, 5.17, 2.56], "O37": [3.11, 9.21, 5.15], "O38": [9.78, 5.43, 5.28], "O39": [1.72, 8.12, 3.36], "O40": [7.88, 0.41, 6.14], "O41": [3.01, 9.28, 1.21], "O42": [3.91, 9.16, 9.28], "O43": [-0.02, 0.03, 1.91], "O44": [1.46, 3.71, 9.03], "O45": [4.67, 6.93, 7.61], "O46": [5.22, 1.12, 5.49], "O47": [6.82, 5.11, 8.75], "O48": [8.09, 9.11, 1.48], "O49": [5.84, 8.35, 2.53], "O50": [0.67, 3.43, 5.29], "O51": [7.43, 2.56, 8.99], "O52": [6.85, 9.63, 4.55], "O53": [2.89, 4.73, 4.82], "O54": [10.83, 1.2, 7.48], "O55": [6.56, 8.44, 6.69], "O56": [8.64, 3.49, 0.59], "O57": [6.64, 10.46, 8.54], "O58": [4.18, 3.32, 2.84], "O59": [8.41, 6.46, 7.53], "O60": [6.31, 1.42, 3.07], "O61": [10.65, 7.96, 8.67], "O62": [4.65, 7.15, 4.48], "O63": [10.56, 7.67, 1.81], "O64": [8.84, 0.55, 0.82], "O65": [4.28, 10.51, 7.26], "O66": [7.81, 4.04, 4.18], "O67": [8.43, 6.07, 0.42], "O68": [6.09, 5.48, 1.71], "O69": [6.28, 10.68, 0.41], "O70": [13.85, 1.58, 2.38], "O71": [8.97, 2.56, 2.78], "O72": [8.68, 7.77, 5.19], "O73": [9.27, 3.87, 7.57], "O74": [4.69, 10.48, 3.01], "O75": [0.48, 5.53, 3.71], "O76": [0.31, 5.68, 7.47], "O77": [3.1, 5.57, 10.33], "O78": [8.67, 10.98, 3.39], "O79": [-0.68, 5.29, -0.74], "O80": [1.95, 1.55, 7.47], "O81": [4.43, 3.86, 7.11], "O82": [10.03, 2.55, 9.59], "O83": [2.17, 4.61, 1.87], "O84": [4.95, 3.51, 10.67], "O85": [4.87, 1.65, 8.45], "O86": [10.4, 9.15, 3.78], "O87": [9.76, 2.22, 5.3], "O88": [2.78, 1.97, 4.98], "O89": [3.51, 6.84, 1.9], "O90": [2.57, 6.8, 6.28], "O91": [0.65, 10.94, 4.84], "O92": [10.21, 9.42, -0.15], "O93": [1.0, 6.91, 0.3], "O94": [5.38, 7.29, 10.3], "O95": [8.98, 0.03, 8.69], "O96": [7.32, 2.83, 6.29], "O97": [11.37, 7.46, 5.24], "O98": [12.01, 2.19, 11.05], "O99": [2.2, 7.41, 8.86], "O100": [10.13, 9.39, 6.61], "O101": [0.15, 2.76, 2.81], "O102": [7.8, 8.15, 9.74], "O103": [3.03, 0.9, 10.38], "O104": [7.86, 6.76, 3.06], "O105": [1.33, 9.34, 7.2], "O106": [0.72, -0.22, 9.83], "O107": [6.39, 5.84, 5.77], "Na108": [6.94, 7.34, 1.05]}}, "gap_in_hse06_ev": 5.61, "gap_in_r2scan_ev": 4.49, "levels": [{"charges": "−1/−2", "above_valence_edge_in_hse06_ev": 2.15, "below_conduction_edge_in_hse06_ev": 3.46, "above_valence_edge_in_r2scan_ev": 1.3, "notes_on_hse06": ["Here a carrier lies mainly on the film's atoms beyond the defect's first neighbours at charge −1, in a trap that the film has anyway or that the defect made."]}, {"charges": "−2/−3", "above_valence_edge_in_hse06_ev": 1.34, "below_conduction_edge_in_hse06_ev": 4.27, "above_valence_edge_in_r2scan_ev": 0.6, "notes_on_hse06": ["Here the spin changes on the atoms beside the Na, and hardly on the Na itself."]}, {"charges": "−1/−3", "above_valence_edge_in_hse06_ev": 1.75, "below_conduction_edge_in_hse06_ev": 3.86, "above_valence_edge_in_r2scan_ev": 0.95, "notes_on_hse06": ["Here a carrier lies mainly on the film's atoms beyond the defect's first neighbours at charge −1, in a trap that the film has anyway or that the defect made."]}], "vertical_levels": [{"from_charge": "−2", "to_charge": "−3", "above_valence_edge_in_hse06_ev": 3.22, "below_conduction_edge_in_hse06_ev": 2.39}], "states_in_hse06": [{"charge": "−1", "unpaired_electrons": 0, "carriers": "some trapped elsewhere in the film", "lowest_of_the_charges_tried_at_fermi_levels": "below 1.75 eV", "formation_energy_in_r2scan_ev": 10.29, "correction_included_in_hse06_ev": 0.61, "bonds_of_the_added_Na": "O at 2.17, O at 2.19, O at 2.25, O at 2.31, O at 2.41, O at 2.44, O at 2.77 Å", "new_bonds_between_anions": ["O82–O98 at 1.47 Å"], "trapped_pairs": [{"what": "two holes, in a new bond", "mainly_on": [{"atom": "O82", "from_the_added_atom_angstrom": 6.5, "bonds": "O at 1.47, Hf at 2.17, Hf at 2.19, Hf at 2.70 Å"}, {"atom": "O98", "from_the_added_atom_angstrom": 6.9, "bonds": "O at 1.47, Hf at 2.13, Hf at 2.17, Hf at 2.85 Å"}]}], "other_minima": [{"uncorrected_energy_over_this_in_hse06_ev": 0.56, "unpaired_electrons": 0, "carriers": "on or beside the defect"}], "unpaired_electrons_tried_in_either_method": [0, 2], "starts": {"HSE06": 4, "r²SCAN": 24}, "largest_force_ev_per_angstrom": 0.026, "relaxed_positions_of_atoms_that_moved_over_0.15_angstrom": {"Hf3": [4.27, 4.55, 1.25], "Hf6": [1.16, 1.79, 9.12], "Hf7": [3.47, 7.57, 10.53], "Hf14": [5.73, 3.32, 8.9], "Hf23": [1.18, 5.39, 5.79], "Hf24": [7.99, 4.74, 2.02], "Hf27": [10.12, 2.06, 1.2], "Hf28": [1.89, 0.04, 1.0], "Hf29": [3.71, 2.42, 6.53], "Hf30": [4.46, -0.01, 9.41], "O36": [9.88, 5.19, 2.6], "O42": [3.58, 9.3, 9.39], "O44": [1.63, 3.68, 8.87], "O45": [4.71, 7.09, 7.53], "O46": [5.01, 1.25, 5.51], "O48": [8.1, 9.27, 1.42], "O49": [5.84, 8.4, 2.71], "O51": [7.57, 2.5, 8.99], "O53": [2.98, 4.31, 5.42], "O55": [6.68, 8.52, 6.78], "O57": [6.6, 10.65, 8.54], "O58": [4.08, 3.33, 2.99], "O59": [8.5, 6.34, 7.61], "O65": [4.34, 10.23, 7.32], "O68": [6.07, 5.15, 1.8], "O70": [13.82, 1.66, 2.11], "O75": [0.85, 5.32, 3.77], "O80": [2.08, 1.53, 7.3], "O81": [4.71, 4.08, 7.26], "O82": [10.59, 2.53, 9.86], "O84": [4.91, 3.29, 10.64], "O85": [4.67, 1.71, 8.23], "O88": [2.58, 1.81, 4.82], "O91": [0.56, 10.82, 4.81], "O94": [5.37, 7.39, 10.05], "O98": [11.68, 2.67, 10.84], "O99": [2.29, 7.27, 8.86], "O101": [0.12, 2.62, 2.93], "O102": [7.96, 8.28, 9.51], "O103": [2.82, 1.0, 10.2]}}, {"charge": "−2", "unpaired_electrons": 1, "carriers": "on or beside the defect", "formation_energy_in_r2scan_ev": 11.59, "correction_included_in_hse06_ev": 0.91, "bonds_of_the_added_Na": "O at 2.16, O at 2.18, O at 2.26, O at 2.27, O at 2.37, O at 2.44, O at 2.69 Å", "atoms_with_most_spin": [{"atom": "O94", "spin": 0.79, "from_the_added_atom_angstrom": 2.2, "bonds": "Hf at 2.15, Na at 2.18, Hf at 2.26 Å"}, {"atom": "O42", "spin": 0.18, "from_the_added_atom_angstrom": 3.9, "bonds": "Hf at 2.02, Hf at 2.07, Hf at 2.17 Å"}], "other_minima": [{"uncorrected_energy_over_this_in_hse06_ev": 0.43, "unpaired_electrons": 1}], "unpaired_electrons_tried_in_either_method": [1], "starts": {"HSE06": 4, "r²SCAN": 9}, "largest_force_ev_per_angstrom": 0.02, "relaxed_positions_of_atoms_that_moved_over_0.15_angstrom": {"Hf2": [9.91, 7.36, -0.2], "Hf7": [3.16, 7.63, 10.57], "Hf24": [7.85, 4.84, 2.0], "O42": [4.04, 9.03, 9.33], "O49": [5.85, 8.42, 2.72], "O66": [7.91, 4.0, 4.06], "O67": [8.4, 6.0, 0.27], "O68": [5.95, 5.36, 1.81], "O71": [9.19, 2.34, 2.86], "O93": [1.15, 6.99, 0.29], "O94": [5.23, 7.32, 10.09], "O102": [7.91, 8.21, 9.52]}}, {"charge": "−3", "unpaired_electrons": 0, "lowest_of_the_charges_tried_at_fermi_levels": "above 1.75 eV", "formation_energy_in_r2scan_ev": 12.19, "correction_included_in_hse06_ev": 1.61, "bonds_of_the_added_Na": "O at 2.14, O at 2.17, O at 2.26, O at 2.26, O at 2.41, O at 2.44, O at 2.74 Å", "unpaired_electrons_tried_in_either_method": [0], "starts": {"HSE06": 2, "r²SCAN": 8}, "largest_force_ev_per_angstrom": 0.006, "relaxed_positions_of_atoms_that_moved_over_0.15_angstrom": {"Hf24": [7.87, 4.84, 2.0], "O49": [5.86, 8.42, 2.73], "O66": [7.93, 3.99, 4.07], "O67": [8.42, 5.99, 0.29], "O68": [5.96, 5.31, 1.89], "O71": [9.19, 2.32, 2.88], "O94": [5.36, 7.31, 10.07], "O102": [7.98, 8.21, 9.51]}}]}